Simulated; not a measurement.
{"formula": "LiBiO3", "space_group": "Pccn", "property": "spin–orbit splittings at the band edges", "method": {"name": "r²SCAN with spin–orbit coupling", "program": "dft", "known_error": "In our tests on 11 semiconductors with no atom heavier than tellurium, r²SCAN's split-off energies were typically 5% under the measured ones (in Carrier and Wei, arXiv:cond-mat/0403409), while its gaps are usually too narrow, and its spin splittings have had only one test against measurement (Sakano et al., arXiv:1205.3005)."}, "notes": ["The bands, and so the gap, were made self-consistent with spin–orbit coupling, with no atom moved.", "The crystal has an inversion, which with time reversal keeps every level twofold, so no band's spins are split."], "caution": "The crystal's structure or ground state is in some doubt; see the notes after the results.", "structure": {"cell": {"a": 4.935, "b": 8.858, "c": 10.748}, "sites": [["Li", "8e", -0.0009, 0.2113, 0.0953], ["Bi", "8e", 0.0039, 0.5859, 0.1367], ["O", "4c", 0.25, 0.25, 0.4483], ["O", "4d", 0.25, 0.75, 0.2205], ["O", "8e", 0.1917, 0.5942, 0.958], ["O", "8e", 0.2213, 0.0825, 0.1998]], "relaxed_in": "r²SCAN", "starting_structure": "a calculated one from the Materials Project"}, "values": {"r²SCAN_gap_without_the_coupling_eV": 0.72, "r²SCAN_gap_with_the_coupling_eV": 0.75, "valence_top_at": "Γ", "conduction_bottom_at": "Γ", "valence_spin_splitting_meV": 0, "valence_spin_splitting_coefficient_α_eV_Å": 0, "conduction_spin_splitting_meV": 0, "conduction_spin_splitting_coefficient_α_eV_Å": 0}, "measured": ["Measured: optical gap 1.7 eV (diffuse reflectance)."], "ground_state": {"method": "r²SCAN", "program": "dft", "energy_above_hull_meV_per_atom": 0, "magnetic_order": "none"}, "notes_on_the_results": {"notes": ["Without the coupling, neither edge is a threefold level that lies clear of the other bands, so no split-off energy is given.", "The remaining notes are on the crystal's structure and ground state.", "The ground state's band edges weren't searched for again with spin–orbit coupling, so its gap with that may be too wide.", "At its size, the gap in r²SCAN is typically 20 to 40% too narrow, by our tests, and can be under half the real one."]}, "run_times": {"this_property": ["r²SCAN+SOC single point with band energies (40 atoms, 36 k-points, with a search for the band edges over many further k-points): 38 s on 16 vCPUs (AMD EPYC)."]}}